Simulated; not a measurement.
{"formula": "CsW2O6", "space_group": "Fd-3m", "property": "phonon-limited electrical resistivity", "method": {"name": "An attempt at harmonic phonons and their coupling to each spin's electrons by linear response in PBEsol, without spin–orbit coupling", "program": "dft", "known_error": "It leaves out magnons and disorder of the spins, and in our tests it gave 0.24 to 0.79 times the measured resistivities of seven magnets that are ordered at 300 K, and Fe's current a polarisation of 21%, against 77% measured in a film (arXiv:2412.20531)."}, "notes": ["It's in PBEsol since we don't run r²SCAN's linear response on magnets.", "The remaining notes are on the crystal's structure and ground state.", "Without a U, r²SCAN can turn an insulating oxide or halide with moments into a metal.", "r²SCAN can give a metal moments that are too large, or that the real one lacks, and can choose the wrong order."], "caution": "The crystal's structure or ground state is in some doubt; see the notes after the results.", "values": {"resistivity_300K_microohm_cm": null}, "structure": {"origin_choice": 2, "cell": {"a": 10.332}, "sites": [["Cs", "8a", 0.125, 0.125, 0.125], ["W", "16d", 0.5, 0.5, 0.5], ["O", "48f", 0.4404, 0.125, 0.125]], "relaxed_in": "r²SCAN", "starting_structure": "a calculated one from the Materials Project"}, "ground_state": {"method": "r²SCAN", "program": "dft", "energy_above_hull_meV_per_atom": 28, "magnetic_order": "ferromagnetic"}, "notes_on_the_results": {"notes": ["No value is given. In PBEsol it has an imaginary harmonic phonon, of 18.2i meV at q = (0.5, 0.5, 0.5) in the reciprocal axes of the cell that is given. In this magnetic order the crystal may distort, or be held by its atoms' own motion, or the functional may be wrong. Over the two modes of that frequency, O has 98% of the atoms' mean square displacement. Of the mean square motion between O and its nearest neighbours (W), 13% is along the bonds and the rest across them. The run stops at the first phonon past about 2.5i meV, so any that it hadn't reached may be more strongly imaginary. For the linear response, the crystal was first relaxed again in PBEsol, where its volume is 0.2% smaller. The moments within its atoms' spheres are 1% below the ground state's, and its net moment is 0.98 μB per formula unit, against the ground state's 1.00.", "The remaining notes are on the crystal's structure and ground state.", "The W ions lie on a symmetry axis and, by a rough count from the net moment, may have their d level partly filled. Uniform strains that split it led to no clearly lower state, but no run started from a Jahn–Teller distortion that alternates from ion to ion. So r²SCAN could have missed a gap that needs such a distortion, or an order of the orbitals or charges."]}, "run_times": {"this_property": ["PBEsol single point, 2 runs (18 atoms, spin-polarised): 11 s (4×4×4 k-mesh) and 20 s (7×7×7 k-mesh) on 4 vCPUs (Intel Xeon).", "PBEsol relaxation (18 atoms, 5×5×5 k-mesh, spin-polarised, 4 steps): 4 s on 16 vCPUs (AMD EPYC).", "PBEsol DFPT electron–phonon coupling with its ground state and Boltzmann resistivity, stopped early after an imaginary phonon (18 atoms, 4×4×4 k-mesh, 2×2×2 q-mesh, spin-polarised): 4.4 min on 60 vCPUs (Intel Xeon).", "Together these used 4.5 vCPU-hours."]}}